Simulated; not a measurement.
{"formula": "ScNbRh2Bi2", "space_group": "Pmn2_1", "property": "orbital make-up of the electronic states", "method": {"name": "r²SCAN, with Löwdin's projections of the states", "program": "our DFT code", "known_error": "In our tests on 61 crystals, our DFT code and VASP agreed within 0.05 eV on a centre and 1 point on a share nine times in ten, but another choice of orbitals often changes a share by 10 to 60% of itself, and typically moves a centre by 0.1 eV, or by 0.3 for an early metal's d and 0.7 for a metal's p."}, "notes": ["Our DFT code projects the states on free atoms' orbitals, made orthogonal by Löwdin's method, and our own script averages over energy, so counts and shares are approximate.", "A shell's centre is the mean energy of the middle 80% of its filled states, over all its element's atoms, and its marks are the means around their 10% and 90% points. Its count includes its share of the bonds, so a formally empty shell has one too.", "Energies are from the valence-band top, and states are counted down to −12 eV, or −17 for Sc 3d, Nb 4d, Bi 6s and Bi 6p. A shell may have gaps between its marks, so its centre is a mean and needn't be a level. Weight in a distant band can pull a mark far out, and the centre too.", "The shares of the highest filled and the lowest empty state are means over any states that are degenerate with them. Those within 0.3 eV can differ, since a flatter band nearby can outweigh that state.", "The rest of the states lies in shells that aren't named, such as most elements' outer s, or in no orbital, as between the atoms. Most metals' empty p shells aren't projected on, so their neighbours' counts and shares take in part of that weight.", "The d shell of Sc is wide enough to take in part of the neighbours' states, so its weight in the filled states can be too high.", "These states are calculated without spin–orbit coupling, which would split Bi 6p."], "caution": "The crystal's structure or ground state is in some doubt; see the notes after the results.", "structure": {"cell": {"a": 4.485, "b": 8.958, "c": 6.336}, "sites": [["Sc", "2a", 0, 0.1241, 0], ["Nb", "2a", 0, 0.6238, 0.0224], ["Rh", "2a", 0, 0.3874, 0.28], ["Rh", "2a", 0, 0.8593, 0.2446], ["Bi", "2a", 0, 0.12, 0.4971], ["Bi", "2a", 0, 0.6309, 0.5289]], "relaxed_in": "r²SCAN", "starting_structure": "a calculated one from the Open Quantum Materials Database"}, "values": {"filled_shells": {"Sc 3d": {"electrons_per_atom": 1.8, "centre_eV": -1.95, "lower_mark_eV": -5.6, "upper_mark_eV": -0.5}, "Nb 4d": {"electrons_per_atom": 4.1, "centre_eV": -2.48, "lower_mark_eV": -5.1, "upper_mark_eV": -0.7}, "Rh 4d": {"electrons_per_atom": 8.4, "centre_eV": -2.93, "lower_mark_eV": -4.5, "upper_mark_eV": -1.4}, "Bi 6s": {"electrons_per_atom": 1.6, "centre_eV": -11.62, "lower_mark_eV": -12.1, "upper_mark_eV": -8.5}, "Bi 6p": {"electrons_per_atom": 3.5, "centre_eV": -3.4, "lower_mark_eV": -5.2, "upper_mark_eV": -1.0}}, "shares_within_0.3_eV_of_the_valence_band_top_percent": {"Sc 3d": 36, "Nb 4d": 27, "Rh 4d": 16, "Bi 6p": 16, "Bi 6s": 1, "the rest": 5}, "shares_within_0.3_eV_of_the_conduction_band_bottom_percent": {"Nb 4d": 70, "Rh 4d": 13, "Bi 6p": 7, "Sc 3d": 5, "Bi 6s": 2, "the rest": 3}, "shares_of_the_highest_filled_state_percent": {"Sc 3d": 39, "Nb 4d": 31, "Rh 4d": 14, "Bi 6p": 10, "the rest": 5}, "shares_of_the_lowest_empty_state_percent": {"Nb 4d": 78, "Rh 4d": 8, "Sc 3d": 5, "Bi 6p": 4, "Bi 6s": 2, "the rest": 2}}, "ground_state": {"method": "r²SCAN", "program": "our DFT code", "energy_above_hull_meV_per_atom": 0, "magnetic_order": "none"}, "notes_on_the_results": {"notes": ["The remaining notes are on the crystal's structure and ground state.", "Spin–orbit coupling narrows the gap in r²SCAN little, if at all. In our tests on such compounds of Pb, Bi or Po, that gap was typically 20 to 30% narrower than HSE06's, which may itself be too wide."]}, "run_times": {"this_property": ["Our DFT code, r²SCAN single point with density of states (12 atoms, 140 k-points, 819-point k-mesh for the density of states): 73 s on 16 vCPUs (AMD EPYC)."]}}